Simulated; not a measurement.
{"formula": "TiVCl6", "space_group": "P-31m", "property": "altermagnetism and spin splitting", "method": {"name": "r²SCAN+U+rVV10 (U = 1.4 eV on Ti and 1 eV on V)", "program": "dft", "known_error": "Its classing of a given order agreed with a second analysis for all 137 antiferromagnets in our tests, so it is as sure as the calculated order and structure."}, "notes": ["In the calculated order, spins are opposed in all of the V–V pairs at 5.93 Å and in none at 6.13 Å. The real crystal's pattern can be another.", "The remaining notes are on the crystal's structure and ground state.", "In our tests on five chlorides and bromides, the gap in r²SCAN with a U was up to 1.5 eV too narrow.", "r²SCAN+U+rVV10 can choose the wrong magnetic order, or give one to a crystal that really has none."], "structure": {"cell": {"a": 6.128, "c": 5.93}, "sites": [["Ti", "1a", 0, 0, 0], ["V", "1b", 0, 0, 0.5], ["Cl", "6k", 0.3082, 0, 0.2403]], "relaxed_in": "r²SCAN+U+rVV10 (U = 1.4 eV on Ti and 1 eV on V)", "starting_structure": "a calculated one from the Open Quantum Materials Database"}, "values": {"is_altermagnet": false, "largest_spin_moment_within_a_sphere_μB": 2.23}, "ground_state": {"method": "r²SCAN+U+rVV10", "program": "dft", "energy_above_hull_meV_per_atom": 32, "magnetic_order": "antiferromagnetic"}, "notes_on_the_results": {"notes": ["It isn't an altermagnet, since a translation takes one spin's atoms to the other's, which makes the two spins' bands the same at every k-point. None of the orders that were searched is one."]}}